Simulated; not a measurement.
{"material": "amorphous SiO₂/largely crystalline HfO₂ with an oxide layer of 75% Sn and 25% Nd", "family": "dipole layers between amorphous silica and largely crystalline hafnia", "design": {"dopant": "Sn", "codopant": "Nd", "share": 25}, "added_cations_1e14_per_cm2": {"Nd": 1.81, "Sn": 5.44}, "method": "Learned potentials made this structure. NEP89 quenched the two films, and PET-MAD relaxed them, and then, with every mass set to 25 u, melted the middle of the stack at 5000 K, held it at 3200 K for 4.5 ps, cooled it to 1400 K in 9 ps and then to 100 K, and relaxed it. r²SCAN in our DFT code at 500 eV (PAW, Γ point, dipole correction) then relaxed it for up to 12 steps, towards 0.12 eV/Å. Atoms tagged 0 stayed where the potentials put them, and those tagged 2 moved as one body. The undoped stacks' and crystalline oxides' values were calculated beforehand in our DFT code, with the same PAW files. A threshold shift is the vacuum step of a blank, which is the same stack with a layer of HfO₂, less this stack's. The learned potential is poor for open 4f shells, so it melted La in place of Nd, and only the DFT relaxation tells the two apart. There Nd is trivalent, with its 4f electrons held in the core, so their levels are left out of the gap.", "check_against_measurements": "This method missed its check: for six elements, differences between mean shifts were 0.32 V off, where 0.25 was allowed and predicting no change gives 0.44. That supports a large change's direction, and not its size. The other quantities are unchecked. No measured shift was compared for Nd. No measured shift was compared for Sn.", "limits": "There is no silicon channel, gate metal or fixed charge, and the layer was put at the interface by hand. The potentials have no explicit long-range electrostatics. PET-MAD's energies favour large dipoles more than r²SCAN's do, so it probably exaggerates differences between layers. The slab's free faces can set its gap. The melt's height is fixed by an assumed volume for each oxide, which the added thickness mostly repeats.", "note": "This is one small glass. Its step scatters from glass to glass by 0.6 to 1.2 V, depending on the layer, so only the mean of many is a prediction. A state's shares are as our DFT code divides it among the atoms, and another division would give other shares.", "caution": "Some of these results are doubtful; see the notes after them.", "zero_of_the_shifts": "The blank only adds HfO₂ to HfO₂, which should shift nothing, yet its vacuum step lies 0.26 ± 0.05 V from that of the stack with no layer, for an unknown cause. So the zero of these shifts is unsure by about that much, and those from the blank were mostly more negative than the measured ones. This layer's mean shift is negative from the blank and positive from the stack with no layer, so the calculation doesn't show which way it moves a threshold.", "threshold_shift_of_all_cells_V": {"mean": -0.174, "standard_error": 0.07, "cells": 122, "mean_from_the_stack_with_no_layer": 0.072}, "r2SCAN": {"vacuum_step_hafnia_less_silica_eV": -1.525, "slab_gap_eV": 3.168, "highest_filled_state_shares": {"O": 0.95, "Si": 0.03, "Hf": 0.0, "Nd": 0.02, "Sn": 0.01}, "lowest_empty_state_shares": {"O": 0.58, "Si": 0.02, "Hf": 0.04, "Nd": 0.02, "Sn": 0.33}, "threshold_shift_V": -0.068, "largest_force_left_eV_per_angstrom": 0.092, "dopants": {"Nd": {"effective_coordination_number": 5.36, "oxygen_bond_angstrom": 2.414, "share_of_its_oxygens_on_Si": 0.58, "share_of_its_oxygens_on_Hf": 0.33}, "Sn": {"effective_coordination_number": 4.94, "oxygen_bond_angstrom": 2.028, "share_of_its_oxygens_on_Si": 0.3, "share_of_its_oxygens_on_Hf": 0.48}}, "Si_O_Si_bridges": 42, "oxygens_on_one_Si": 12, "O_O_bonds": 0}, "structure_from_the_learned_potentials": {"cell_angstrom": [10.5, 10.5, 30.0], "elements": "O O O Si O O Si O O Si Si Si O O Si Si O Si O Si O Si Si Si O O Si O Si O O O Si Si O O Si O O Si O O Si O O O O O O O O O O Si O Si Si O O Si O O O O O O O O Si O O O O O O O Hf Hf Hf Hf Hf Hf O Hf O Hf O O O O Hf O Hf O O O Hf O O Hf O O O O O O Hf Hf O O O O Hf Hf O O O O O O O O O O Hf O O O O O Hf Hf Hf Hf O Hf O Hf O O O O O Hf O Nd O O Sn O Sn O O Nd O O O Sn Sn O O Sn O Sn O O O", "tags": "10010000100000111011110111110010001010000100001011110011000110000111010121122221211111121222112222112211111121212121211121222121221122221212122111111111111111111111111", "positions_angstrom": [[0.914, 0.228, 13.205], [1.394, 6.51, 7.757], [8.62, 4.161, 5.499], [10.196, 7.412, 11.319], [8.257, 10.079, 9.039], [5.277, 7.773, 5.971], [3.845, 8.242, 6.539], [9.301, 0.424, 6.938], [5.294, 8.393, 10.407], [4.896, 7.31, 9.25], [1.675, 0.043, 9.125], [8.517, 4.153, 8.627], [9.757, 8.275, 7.671], [2.667, 0.768, 8.088], [8.575, 10.029, 10.638], [7.026, 3.657, 10.955], [5.807, 4.545, 11.598], [6.628, 7.547, 6.825], [4.312, 6.046, 10.063], [3.019, 2.618, 11.482], [3.904, 2.221, 10.149], [8.197, 6.538, 13.005], [4.367, 3.67, 6.542], [6.211, 8.697, 11.706], [9.678, 0.562, 11.258], [9.358, 6.174, 11.944], [9.488, 2.769, 16.103], [0.61, 8.059, 12.486], [2.022, 5.938, 6.374], [6.277, 7.185, 8.392], [9.137, 8.55, 10.891], [3.202, 4.806, 6.408], [3.911, 0.792, 7.077], [8.727, 9.536, 7.588], [6.484, 2.556, 9.895], [3.847, 7.892, 8.143], [0.766, 0.813, 11.684], [3.892, 2.138, 6.119], [4.679, 3.568, 8.131], [0.535, 7.675, 8.477], [0.061, 2.708, 6.668], [7.652, 2.897, 12.209], [7.195, 4.681, 6.17], [7.486, 8.92, 6.757], [1.434, 8.998, 8.721], [0.747, 5.16, 5.657], [8.877, 7.401, 14.228], [3.81, 9.864, 6.296], [0.334, 6.958, 9.922], [7.14, 9.999, 11.427], [7.025, 7.367, 12.208], [1.374, 2.324, 11.439], [7.202, 4.192, 7.708], [10.064, 4.243, 6.319], [7.639, 5.221, 13.774], [4.748, 7.564, 13.845], [5.148, 2.332, 9.06], [7.341, 6.294, 6.108], [0.371, 0.977, 8.924], [4.378, 5.333, 11.534], [1.832, 10.467, 10.731], [2.702, 7.331, 5.785], [9.688, 4.899, 7.77], [8.979, 2.593, 8.744], [5.714, 4.137, 5.692], [3.24, 4.132, 17.003], [4.331, 6.401, 12.773], [8.066, 4.601, 10.112], [9.943, 1.676, 7.792], [5.183, 8.933, 12.969], [5.21, 1.019, 8.073], [3.555, 1.779, 12.728], [10.04, 0.876, 24.501], [1.027, 9.273, 18.657], [5.917, 1.473, 14.242], [1.291, 3.269, 22.485], [3.044, 4.686, 22.966], [1.291, 2.023, 24.073], [8.297, 7.268, 24.076], [10.255, 5.568, 18.798], [6.543, 4.687, 22.965], [8.293, 3.326, 20.372], [6.668, 1.691, 16.994], [8.294, 8.674, 20.378], [1.576, 6.504, 19.503], [3.065, 0.084, 18.82], [2.318, 1.327, 20.243], [8.302, 8.517, 22.493], [7.221, 1.846, 19.711], [1.293, 5.796, 22.686], [10.044, 9.932, 22.979], [1.295, 8.518, 22.492], [3.154, 5.248, 18.802], [10.086, 9.712, 20.817], [10.047, 8.564, 24.455], [3.042, 8.566, 24.449], [8.292, 2.021, 24.071], [3.041, 3.319, 24.441], [0.49, 2.741, 15.438], [4.859, 8.149, 16.693], [10.042, 3.317, 24.446], [4.792, 0.548, 22.682], [3.014, 9.168, 20.55], [10.002, 1.994, 19.961], [6.515, 9.787, 20.808], [6.203, 9.698, 16.447], [4.986, 8.298, 20.45], [10.139, 0.494, 18.699], [4.794, 5.8, 22.678], [3.144, 9.47, 17.023], [6.54, 3.317, 24.437], [2.842, 4.363, 20.656], [3.041, 9.934, 22.975], [6.418, 0.442, 18.601], [3.047, 6.123, 24.494], [6.693, 4.472, 20.906], [8.295, 0.544, 22.686], [10.13, 4.442, 20.778], [8.334, 9.887, 18.719], [4.457, 6.49, 19.797], [3.042, 0.878, 24.497], [6.818, 7.297, 20.387], [1.29, 0.546, 22.688], [4.79, 3.274, 22.482], [6.542, 9.935, 22.974], [6.247, 6.887, 17.61], [6.544, 6.124, 24.493], [3.528, 1.848, 15.904], [8.298, 3.269, 22.484], [8.295, 5.797, 22.682], [1.353, 3.003, 20.432], [6.341, 5.633, 19.288], [4.791, 2.024, 24.067], [4.796, 7.27, 24.072], [10.043, 6.122, 24.498], [10.044, 4.684, 22.97], [8.263, 4.939, 18.921], [1.294, 7.269, 24.077], [0.039, 6.762, 17.22], [6.545, 8.566, 24.446], [4.986, 9.321, 18.739], [4.794, 8.522, 22.49], [6.54, 0.877, 24.495], [1.06, 8.208, 20.4], [3.193, 4.253, 11.664], [7.806, 6.046, 16.05], [6.046, 4.097, 15.599], [9.705, 7.253, 19.966], [6.868, 3.276, 13.967], [1.475, 1.131, 17.843], [1.895, 2.735, 16.762], [9.233, 4.244, 16.677], [8.554, 10.09, 14.276], [3.343, 0.226, 14.244], [1.203, 4.013, 18.531], [4.545, 1.393, 18.434], [3.636, 8.224, 14.827], [5.003, 2.927, 16.909], [10.204, 9.104, 13.942], [3.192, 6.878, 17.355], [5.818, 7.166, 15.001], [1.595, 8.07, 16.954], [9.403, 1.51, 17.163], [7.258, 0.535, 15.358], [5.134, 4.274, 18.472], [0.855, 9.158, 15.506], [8.407, 2.346, 14.946]]}, "structure_after_r2SCAN": {"cell_angstrom": [10.5, 10.5, 30.0], "elements": "O O O Si O O Si O O Si Si Si O O Si Si O Si O Si O Si Si Si O O Si O Si O O O Si Si O O Si O O Si O O Si O O O O O O O O O O Si O Si Si O O Si O O O O O O O O Si O O O O O O O Hf Hf Hf Hf Hf Hf O Hf O Hf O O O O Hf O Hf O O O Hf O O Hf O O O O O O Hf Hf O O O O Hf Hf O O O O O O O O O O Hf O O O O O Hf Hf Hf Hf O Hf O Hf O O O O O Hf O Nd O O Sn O Sn O O Nd O O O Sn Sn O O Sn O Sn O O O", "tags": "10010000100000111011110111110010001010000100001011110011000110000111010121122221211111121222112222112211111121212121211121222121221122221212122111111111111111111111111", "positions_angstrom": [[0.925, 0.284, 13.173], [1.394, 6.51, 7.757], [8.62, 4.161, 5.499], [10.26, 7.464, 11.323], [8.257, 10.079, 9.039], [5.277, 7.773, 5.971], [3.845, 8.242, 6.539], [9.301, 0.424, 6.938], [5.287, 8.436, 10.37], [4.896, 7.31, 9.25], [1.675, 0.043, 9.125], [8.517, 4.153, 8.627], [9.757, 8.275, 7.671], [2.667, 0.768, 8.088], [8.6, 10.096, 10.635], [7.052, 3.689, 10.929], [5.842, 4.549, 11.642], [6.628, 7.547, 6.825], [4.349, 6.046, 10.088], [3.058, 2.613, 11.516], [3.933, 2.221, 10.174], [8.218, 6.638, 12.949], [4.367, 3.67, 6.542], [6.205, 8.767, 11.658], [9.677, 0.666, 11.24], [9.378, 6.244, 11.909], [9.629, 2.935, 15.983], [0.699, 8.056, 12.502], [2.022, 5.938, 6.374], [6.277, 7.185, 8.392], [9.24, 8.658, 10.947], [3.202, 4.806, 6.408], [3.911, 0.792, 7.077], [8.727, 9.536, 7.588], [6.491, 2.589, 9.881], [3.847, 7.892, 8.143], [0.772, 0.882, 11.654], [3.892, 2.138, 6.119], [4.679, 3.568, 8.131], [0.535, 7.675, 8.477], [0.061, 2.708, 6.668], [7.76, 2.961, 12.155], [7.195, 4.681, 6.17], [7.486, 8.92, 6.757], [1.434, 8.998, 8.721], [0.747, 5.16, 5.657], [8.904, 7.487, 14.186], [3.81, 9.864, 6.296], [0.354, 6.975, 9.924], [7.157, 10.055, 11.404], [7.045, 7.448, 12.15], [1.404, 2.372, 11.415], [7.202, 4.192, 7.708], [10.064, 4.243, 6.319], [7.663, 5.322, 13.71], [4.77, 7.649, 13.801], [5.148, 2.332, 9.06], [7.341, 6.294, 6.108], [0.371, 0.977, 8.924], [4.41, 5.344, 11.566], [1.816, 10.485, 10.729], [2.702, 7.331, 5.785], [9.688, 4.899, 7.77], [8.979, 2.593, 8.744], [5.714, 4.137, 5.692], [3.395, 4.312, 16.932], [4.362, 6.433, 12.788], [8.063, 4.656, 10.087], [9.943, 1.676, 7.792], [5.172, 9.0, 12.912], [5.21, 1.019, 8.073], [3.534, 1.734, 12.752], [10.23, 1.0, 24.401], [1.238, 9.411, 18.533], [6.036, 1.602, 14.194], [1.481, 3.393, 22.385], [3.234, 4.81, 22.867], [1.481, 2.148, 23.973], [8.487, 7.392, 23.976], [10.44, 5.752, 18.694], [6.733, 4.812, 22.866], [8.476, 3.475, 20.265], [6.824, 1.87, 16.936], [8.487, 8.84, 20.27], [1.757, 6.634, 19.471], [3.23, 0.245, 18.709], [2.418, 1.464, 20.097], [8.492, 8.642, 22.394], [7.414, 1.994, 19.609], [1.483, 5.921, 22.586], [10.234, 10.057, 22.879], [1.485, 8.642, 22.393], [3.346, 5.412, 18.734], [10.279, 9.86, 20.72], [10.237, 8.689, 24.356], [3.232, 8.691, 24.349], [8.482, 2.146, 23.971], [3.231, 3.443, 24.342], [0.637, 2.896, 15.332], [5.063, 8.31, 16.626], [10.232, 3.442, 24.347], [4.982, 0.672, 22.583], [3.193, 9.333, 20.459], [10.171, 2.152, 19.847], [6.698, 9.936, 20.7], [6.402, 9.866, 16.444], [5.175, 8.445, 20.354], [10.32, 0.669, 18.58], [4.984, 5.925, 22.578], [3.328, 9.693, 16.858], [6.73, 3.442, 24.337], [3.034, 4.484, 20.551], [3.231, 10.059, 22.876], [6.595, 0.58, 18.516], [3.237, 6.248, 24.395], [6.877, 4.613, 20.81], [8.485, 0.669, 22.587], [10.317, 4.595, 20.684], [8.522, 10.044, 18.611], [4.658, 6.626, 19.742], [3.232, 1.002, 24.398], [7.015, 7.46, 20.261], [1.48, 0.67, 22.588], [4.98, 3.398, 22.383], [6.732, 10.06, 22.875], [6.434, 7.028, 17.515], [6.734, 6.248, 24.394], [3.632, 2.015, 15.824], [8.488, 3.393, 22.385], [8.485, 5.922, 22.583], [1.506, 3.17, 20.336], [6.531, 5.776, 19.204], [4.981, 2.148, 23.967], [4.986, 7.395, 23.973], [10.233, 6.247, 24.399], [10.234, 4.808, 22.871], [8.451, 5.077, 18.815], [1.484, 7.394, 23.978], [0.327, 6.903, 17.119], [6.735, 8.69, 24.347], [5.131, 9.469, 18.648], [4.984, 8.647, 22.391], [6.73, 1.002, 24.396], [1.257, 8.371, 20.291], [3.248, 4.247, 11.72], [7.852, 6.092, 15.927], [6.167, 4.236, 15.531], [9.887, 7.431, 19.819], [6.949, 3.377, 13.886], [1.628, 1.274, 17.688], [2.027, 2.936, 16.671], [9.368, 4.422, 16.518], [8.683, 10.193, 14.305], [3.158, 0.255, 14.347], [1.358, 4.164, 18.43], [4.71, 1.547, 18.352], [3.667, 8.301, 14.802], [5.13, 3.064, 16.835], [10.264, 9.156, 13.896], [3.413, 7.098, 17.355], [5.896, 7.316, 14.932], [1.826, 8.235, 16.826], [9.549, 1.696, 17.07], [7.392, 0.71, 15.307], [5.308, 4.427, 18.382], [1.04, 9.294, 15.378], [8.534, 2.494, 14.847]]}, "notes_on_the_results": {"known_limit": "Where our DFT code holds a lanthanide's 4f shell in the core, it uses pslibrary's PAW files with an added f projector. That projector was set by agreement with VASP, so a repeat in VASP isn't wholly independent. "}, "run_times": ["melt and quench of 2 cells with the learned potential PET-MAD, 64 runs (167 atoms): 2,183 to 5,127 s each on 4 vCPUs (AMD EPYC, Intel Xeon).", "r²SCAN relaxation in our DFT code, 128 runs (167 atoms): 126 to 1,354 s each on 16 vCPUs (AMD EPYC, Intel Xeon).", "HSE06 single point in our DFT code, 3 runs (167 atoms): 932 to 1,155 s each on 16 vCPUs (Intel Xeon)."]}